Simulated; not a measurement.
{"formula": "K2Y2TeS6", "space_group": "C2/m", "property": "effective masses", "method": {"name": "r²SCAN+rVV10 without spin–orbit coupling or phonons, as the bare bands' conductivity masses, averaged over each edge's carriers at 300 K", "program": "The DFT code and BoltzTraP2 26.3.1", "known_error": "In our tests against HSE06 with spin–orbit coupling, r²SCAN's mean masses were 8% off for the electrons of 12 semiconductors and 13% off for the holes of nine, which were mostly too light."}, "notes": ["A carrier's mass is the harmonic mean over directions.", "The distance to the next band is the least at one k-point, among the states within 0.1 eV of the edge.", "Spin–orbit coupling on its heavy atoms can change the masses markedly.", "Coordinates of k are in the reciprocal axes of the conventional cell.", "The remaining notes are on the crystal's structure and ground state.", "The gap in r²SCAN+rVV10 is typically 20 to 30% too narrow, by our tests.", "With spin–orbit coupling a gap in r²SCAN+rVV10 is usually too narrow, so it needn't be nearer the real one than the gap without."], "caution": "Some of these results are doubtful; see the notes after them.", "structure": {"cell": {"a": 6.867, "b": 11.824, "c": 7.754, "beta": 107.17}, "sites": [["K", "4g", 0, 0.168, 0], ["Y", "4h", 0, 0.3337, 0.5], ["Te", "2c", 0, 0, 0.5], ["S", "4i", 0.257, 0, 0.3002], ["S", "8j", 0.2293, 0.1629, 0.6995]], "relaxed_in": "r²SCAN+rVV10", "starting_structure": "a calculated one from the Alexandria database"}, "values": {"electron_mass_mₑ": 1.9, "electron_masses_by_direction_mₑ": {"along b": 0.98, "normal to the bc plane": 2.7, "along c": 6.3}, "electron_density_of_states_mass_mₑ": 4.2, "effective_density_of_conduction_states_at_300_K_per_cm3": 2.2e+20, "conduction_bottom_at": "zone-boundary point k = (0.5, 0.5, −0.5)", "distance_to_the_next_conduction_band_eV": 0.07, "hole_mass_mₑ": 1.7, "hole_masses_by_direction_mₑ": {"along b": 1.1, "at 3° from a": 1.3, "at 3° from the normal to the ab plane": 14}, "hole_density_of_states_mass_mₑ": 4.9, "effective_density_of_valence_states_at_300_K_per_cm3": 2.8e+20, "valence_top_at": "near k = (0, 0.44, 0)", "distance_to_the_next_valence_band_eV": 0.49}, "ground_state": {"method": "r²SCAN+rVV10", "program": "dft", "energy_above_hull_meV_per_atom": 29, "magnetic_order": "none"}, "notes_on_the_results": {"notes": ["A check of the slopes at some points suggests that the interpolation makes the electrons about 7% too light."]}, "run_times": {"this_property": ["r²SCAN+rVV10 single point with band energies, 5 runs (11 atoms, 32 k-points): from 9 s (bands at 55 k-points) to 73 s (bands at 320 k-points) on 16 vCPUs, summing to 1.9 min.", "BoltzTraP2, band interpolation and Boltzmann transport (11 atoms, 5 bands, 561 irreducible k-points): 6 s on 4 vCPUs (Intel Xeon).", "Together these used 31 vCPU-minutes."]}}